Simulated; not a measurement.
{"formula": "Na2ZnGeSe4", "space_group": "I-4", "property": "refractive index and optical absorption", "method": {"name": "r²SCAN+rVV10 by independent particles, moved to HSE06's gap, without excitons, local fields, phonons or spin–orbit coupling", "program": "dft", "known_error": "In our tests on 54 crystals with direct gaps over 1.2 eV, it missed the refractive index measured below the gap by 3% on average, while Abbe numbers were about a quarter too high, and absorption near the edge was often only half the measured."}, "notes": ["The onsets share the error of HSE06's gap. In our tests on 150 semiconductors to which it gave 1 to 4 eV, HSE06 missed the measured gap by 0.3 eV on average, and was up to about 1 eV too narrow in ionic ones.", "The remaining notes are on the crystal's structure and ground state.", "The gap in r²SCAN+rVV10 is typically 20 to 30% too narrow, by our tests."], "structure": {"cell": {"a": 6.712, "c": 9.108}, "sites": [["Na", "2a", 0, 0, 0], ["Na", "2c", 0, 0.5, 0.25], ["Zn", "2b", 0, 0, 0.5], ["Ge", "2d", 0, 0.5, 0.75], ["Se", "8g", 0.1896, 0.2647, 0.6177]], "relaxed_in": "r²SCAN+rVV10", "starting_structure": "a calculated one, made by putting other elements into a structure from the Materials Project or the Crystallography Open Database and relaxing it with the learned potential PET-OMat"}, "values": {"refractive_index_at_long_wavelengths": 2.32, "electronic_permittivity": 5.37, "refractive_index_at_589_nm": 2.48, "refractive_index_at_589_nm_by_polarisation": {"across c": 2.51, "along c": 2.42}, "birefringence_at_long_wavelengths": 0.096, "birefringence_at_589_nm": 0.085, "abbe_number": null, "onset_of_direct_absorption_at_1_per_μm_eV": 2.76, "onset_above_band_gap_eV": 0.11, "onset_of_direct_absorption_at_10_per_μm_eV": 3.39, "direct_absorption_at_589_nm_per_μm": 0, "efficiency_of_an_ideal_solar_cell_0.5_μm_thick_by_direct_absorption_percent": 7.5}, "ground_state": {"method": "r²SCAN+rVV10", "program": "dft", "energy_above_hull_meV_per_atom": 20, "magnetic_order": "none"}, "notes_on_the_results": {"notes": ["Every transition is moved up by 0.49 eV, which makes the least direct gap 2.64 eV, as in HSE06. That is also its band gap.", "The transition across r²SCAN+rVV10's least direct gap, at Γ, is allowed: its Kane energy 2|p|²/m is 2.56 eV, as a mean over polarisations (0.00 across c and 7.7 along c).", "Some polarisation reaches 1 per μm at 2.66 eV, and at 3.21 eV all of them do, a spread of 0.56 eV. By axis, it is first reached at 3.21 eV across c and 2.66 eV along c.", "Up to 10 eV, the mean ε₂, smoothed by 0.1 eV, has peaks of 4.7 at 3.6 eV, 4.6 at 3.9 eV, 8.1 at 5.7 eV and 8.8 at 6.2 eV.", "The mean index rises by 0.1616 from 656 to 486 nm, for an Abbe number of 9.2, which doesn't count, since the crystal absorbs at or near those wavelengths.", "Sunlight (AM1.5G) offers 4.6 mA/cm² above the band gap of 2.64 eV, of which a film 500 nm thick on a mirror, with no reflection at its front, absorbs 3.5. With only the radiative loss of a perfect absorber with that gap, a film's efficiency would be 7.5%."]}, "run_times": {"this_property": ["HSE06 single point with band energies (8 atoms, 4×4×4 k-mesh, bands at 1 k-point): 13 s on 16 vCPUs (AMD EPYC).", "r²SCAN+rVV10 single point with independent-particle optics (8 atoms, 75 k-points, 92 bands, k·p interpolation between the k-points): 44 s on 4 vCPUs (Intel Xeon).", "r²SCAN+rVV10 single point with independent-particle optics (8 atoms, 75 k-points, 1 k-point for the optics, 15 empty bands): 31 s on 4 vCPUs (Intel Xeon).", "Together these used 8.5 vCPU-minutes."]}}